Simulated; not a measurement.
{"formula": "TaNbAuZn", "space_group": "Cmm2", "property": "Bader charges", "method": {"name": "r²SCAN, with Bader's analysis of the density", "program": "our DFT code", "known_error": "In our tests on over 100 crystals, our DFT code's and VASP's mean charges of an element differed by 0.01 e in the median, and by about 0.3 e at most, in perchlorates, where our DFT code's match a calculation with all the electrons."}, "notes": ["A Bader charge is not an oxidation state: in a salt it's usually smaller, and in an alloy it also counts how the atoms share the space.", "Our own script averages the atoms' charges, and gives any maximum of the density on a bond between two like atoms of a non-metal or metalloid to those atoms.", "Electrons between the atoms, as in an electride, count as an atom's unless the density has a maximum there.", "The values leave out spin–orbit coupling."], "values": {"mean_charges_e": {"Ta": 0.22, "Nb": 0.51, "Au": -0.69, "Zn": -0.04}, "mean_basin_volumes_Å3": {"Ta": 17.6, "Nb": 16.0, "Au": 19.6, "Zn": 13.9}}, "structure": {"cell": {"a": 3.637, "b": 4.283, "c": 8.622}, "sites": [["Ta", "2a", 0, 0, 0], ["Nb", "2b", 0, 0.5, 0.2658], ["Au", "2a", 0, 0, 0.5244], ["Zn", "2b", 0, 0.5, 0.7584]], "relaxed_in": "r²SCAN", "starting_structure": "a calculated one from the Alexandria database"}, "ground_state": {"method": "r²SCAN", "program": "our DFT code", "energy_above_hull_meV_per_atom": 85, "magnetic_order": "none"}, "run_times": {"this_property": ["Our DFT code, r²SCAN single point with Bader charges (4 atoms, 3,240 k-points): 70 s on 4 vCPUs (Intel Xeon)."]}}